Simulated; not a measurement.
{"formula": "YMo2SbO9", "space_group": "C2/c", "property": "orbital make-up of the electronic states", "method": {"name": "r²SCAN, with Löwdin's projections of the states", "program": "our DFT code", "known_error": "In our tests on 61 crystals, our DFT code and VASP agreed within 0.05 eV on a centre and 1 point on a share nine times in ten, but another choice of orbitals often changes a share by 10 to 60% of itself, and typically moves a centre by 0.1 eV, or by 0.3 for an early metal's d and 0.7 for a metal's p."}, "notes": ["Our DFT code projects the states on free atoms' orbitals, made orthogonal by Löwdin's method, and our own script averages over energy, so counts and shares are approximate.", "A shell's centre is the mean energy of the middle 80% of its filled states, over all its element's atoms, and its marks are the means around their 10% and 90% points. Its count includes its share of the bonds, so a formally empty shell has one too.", "What a shell has below the lowest energy that is counted, as in the 2s bands of N, O and F, is left out, so its count can be short.", "Energies are from the valence-band top, and states are counted down to −12 eV, or −17 for Sb 5s. A shell may have gaps between its marks, so its centre is a mean and needn't be a level. Weight in a distant band can pull a mark far out, and the centre too.", "The shares of the highest filled and the lowest empty state are means over any states that are degenerate with them. Those within 0.3 eV can differ, since a flatter band nearby can outweigh that state.", "The rest of the states lies in shells that aren't named, such as most elements' outer s, or in no orbital, as between the atoms. Most metals' empty p shells aren't projected on, so their neighbours' counts and shares take in part of that weight.", "The d shell of Y is wide enough to take in part of the neighbours' states, so its weight in the filled states can be too high.", "These states are calculated without spin–orbit coupling, which would split Sb 5p.", "The remaining notes are on the crystal's structure and ground state.", "In a wide-gap oxide of Ti, V, Nb, Ta, Mo or W, the gap in r²SCAN is typically 0 to 15% below the measured edge of absorption, by our tests."], "structure": {"cell": {"a": 12.914, "b": 14.119, "c": 10.712, "beta": 123.86}, "sites": [["Y", "4e", 0, 0.1258, 0.25], ["Y", "4e", 0, 0.6714, 0.25], ["Mo", "8f", 0.1533, 0.1067, 0.0267], ["Mo", "8f", 0.2464, 0.1879, 0.6957], ["Sb", "8f", 0.135, 0.4822, 0.5343], ["O", "8f", 0.0182, 0.4416, 0.6011], ["O", "8f", 0.0806, 0.0147, 0.899], ["O", "8f", 0.0831, 0.2141, 0.9341], ["O", "8f", 0.1176, 0.263, 0.2729], ["O", "8f", 0.1343, 0.0883, 0.176], ["O", "8f", 0.1402, 0.1648, 0.5046], ["O", "8f", 0.1791, 0.269, 0.7549], ["O", "8f", 0.1876, 0.4085, 0.9231], ["O", "8f", 0.2133, 0.4232, 0.2013]], "relaxed_in": "r²SCAN", "starting_structure": "a calculated one from the Materials Project"}, "values": {"filled_shells": {"Y 4d": {"electrons_per_atom": 1.0, "centre_eV": -3.41, "lower_mark_eV": -5.0, "upper_mark_eV": -1.6}, "Mo 4d": {"electrons_per_atom": 3.4, "centre_eV": -4.27, "lower_mark_eV": -5.1, "upper_mark_eV": -2.9}, "Sb 5s": {"electrons_per_atom": 1.5, "centre_eV": -5.59, "lower_mark_eV": -8.6, "upper_mark_eV": -0.2}, "Sb 5p": {"electrons_per_atom": 1.5, "centre_eV": -3.11, "lower_mark_eV": -5.4, "upper_mark_eV": -0.2}, "O 2p": {"electrons_per_atom": 4.8, "centre_eV": -2.61, "lower_mark_eV": -4.9, "upper_mark_eV": -0.9}}, "shares_within_0.3_eV_of_the_valence_band_top_percent": {"O 2p": 53, "Sb 5p": 22, "Sb 5s": 19, "Mo 4d": 2, "Y 4d": 1, "the rest": 3}, "shares_within_0.3_eV_of_the_conduction_band_bottom_percent": {"Mo 4d": 53, "O 2p": 29, "Y 4d": 7, "Sb 5p": 5, "the rest": 6}, "shares_of_the_highest_filled_state_percent": {"O 2p": 54, "Sb 5p": 23, "Sb 5s": 18, "Mo 4d": 2, "the rest": 3}, "shares_of_the_lowest_empty_state_percent": {"Mo 4d": 52, "O 2p": 24, "Y 4d": 9, "Sb 5p": 8, "the rest": 7}}, "ground_state": {"method": "r²SCAN", "program": "our DFT code", "energy_above_hull_meV_per_atom": 0, "magnetic_order": "none"}, "run_times": {"this_property": ["Our DFT code, r²SCAN single point with density of states (52 atoms, 3×3×3 k-mesh, 7×7×7 k-mesh for the density of states): 4.3 min on 16 vCPUs (AMD EPYC)."]}}